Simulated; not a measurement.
{"formula": "CsLi2CeBr6", "space_group": "R-3", "property": "refractive index and optical absorption", "method": {"name": "r²SCAN+U by independent particles, moved to HSE06's gap, without excitons, local fields, phonons or spin–orbit coupling", "program": "dft", "known_error": "We have no test on magnets, and in our tests on 54 other crystals with direct gaps over 1.2 eV, it missed the refractive index measured below the gap by 3% on average."}, "notes": ["Spin–orbit coupling, which is left out, splits a partly filled f shell, and may change the gap and this spectrum markedly.", "The onsets share the error of HSE06's gap. We have no test on such magnets, and in our tests on 44 magnetic insulators of 3d metals HSE06 missed the measured gap by 0.7 eV on average.", "Coordinates of k are in the reciprocal axes of the conventional cell.", "The remaining notes are on the crystal's structure and ground state.", "In our tests on UO₂, CeO₂ and CeF₃, the gap in r²SCAN+U was about 1 to 3 eV too narrow (against the measured gaps in Chen and Kaltsoyannis, J. Phys. Chem. C 126, 11426, 2022; Lukens et al., Chemical Science, 2023; and Itoh et al., Journal of Luminescence, 2009).", "r²SCAN+U can choose the wrong magnetic order, or give one to a crystal that really has none."], "caution": "Some of these results are doubtful; see the notes after them.", "structure": {"cell": {"a": 7.099, "c": 26.252}, "sites": [["Cs", "3a", 0, 0, 0], ["Li", "6c", 0, 0, 0.1697], ["Ce", "3b", 0, 0, 0.5], ["Br", "18f", 0.0014, 0.3474, 0.4403]], "relaxed_in": "r²SCAN+U (U = 1 eV on Ce)", "starting_structure": "a calculated one from the Alexandria database"}, "values": {"refractive_index_at_long_wavelengths": 1.58, "electronic_permittivity": 2.51, "refractive_index_at_589_nm": 1.6, "refractive_index_at_589_nm_by_polarisation": {"across c": 1.61, "along c": 1.59}, "birefringence_at_long_wavelengths": 0.014, "birefringence_at_589_nm": 0.015, "abbe_number": 51, "onset_of_direct_absorption_at_1_per_μm_eV": 6.19, "onset_above_band_gap_eV": 1.36, "onset_of_direct_absorption_at_10_per_μm_eV": 7.23, "direct_absorption_at_589_nm_per_μm": 0, "efficiency_of_an_ideal_solar_cell_0.5_μm_thick_by_direct_absorption_percent": 0.0}, "ground_state": {"method": "r²SCAN+U", "program": "dft", "energy_above_hull_meV_per_atom": 32, "magnetic_order": "ferromagnetic", "kind_of_order_is_decided_in_this_method": false}, "notes_on_the_results": {"notes": ["Every transition is moved up by 2.68 eV, which makes the least direct gap 4.83 eV, as in HSE06. That is also its band gap.", "The transition across r²SCAN+U's least direct gap, at the zone-boundary point k = (0.5, 0, 0.5), is forbidden or nearly so: its Kane energy 2|p|²/m is under 0.01 eV. No transition at that point up to 3.0 eV higher has a mean Kane energy of 1 eV.", "Direct absorption that is under 1 per μm, but can still matter in a thick piece, begins at the least direct gap of 4.83 eV.", "Some polarisation reaches 1 per μm at 6.18 eV, and at 6.31 eV all of them do, a spread of 0.13 eV. By axis, it is first reached at 6.18 eV across c and 6.31 eV along c.", "Up to 12 eV, the mean ε₂, smoothed by 0.1 eV, has peaks of 0.31 at 6.5 eV, 0.59 at 7.3 eV, 2.9 at 8.4 eV and 3.9 at 10.5 eV.", "The shift exceeds the gap that it corrects, so the strength of the absorption near the edge is uncertain. Where that absorption is strong, the index is uncertain too, even at long wavelengths. In a magnet one shift for all transitions is crude, and those within an ion's own shell, which colour many such crystals, are missing. r²SCAN+U misplaces the f levels of Ce, so the transitions from or to them are unreliable.", "The remaining notes are on the crystal's structure and ground state.", "The magnetic order is undecided, since the lowest states are too close to rank with confidence. The spins lie 7.1 Å or more apart and hardly couple, so they would be paramagnetic at all but the lowest temperatures."]}, "run_times": {"this_property": ["HSE06 single point with band energies (10 atoms, 25 k-points, bands at 3 k-points, spin-polarised): 2.4 min on 16 vCPUs (Intel Xeon).", "r²SCAN+U single point with independent-particle optics, 2 runs (10 atoms, 128 k-points, spin-polarised): 22 s (1 k-point for the optics, 34 empty bands) and 5.5 min (77 empty bands, k·p interpolation between the k-points) on 16 vCPUs (Intel Xeon).", "Together these used 2.2 vCPU-hours."]}}